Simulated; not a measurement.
{"formula": "Y6GaAl2", "space_group": "Immm", "property": "relaxed structure and formation energy", "method": {"name": "r²SCAN", "program": "dft", "known_error": "On alloys and other crystals with few anions or none in our tests, it missed measured formation enthalpies by 0.05 eV per atom and volumes by 1.5% on average. Its competing phases and elements may have used any of our builds. Put on one zero, their energies agreed within 0.13 meV per atom in nine of ten, but about one magnetic run in fifty ended in another state."}, "notes": ["A learned potential took the relaxation's first steps, and DFT finished it. No distortion of lower symmetry was looked for, except any that an order of spins or orbitals brings, so the crystal may be unstable against one.", "The hull is built from a list of measured and predicted phases of these elements, in the same method. Most of those were relaxed by a learned potential and then loosely by DFT, which in a few left the potential's cell as it was.", "In our tests the cohesive energies of 22 transition metals missed by 0.4 eV per atom on average, and a compound carries its elements' errors in proportion.", "The states at the Fermi level are averaged over about 0.1 eV.", "A label such as Y1 counts that element's sites, in the structure's order.", "The formation energy is relative to hcp Y (ferromagnetic in r²SCAN, unlike the real metal; the moments lower that metal by about 40 meV per Y atom), α-Ga and fcc Al.", "Our list of phases has no other structure of this formula, so none was compared."], "structure": {"cell": {"a": 9.679, "b": 9.836, "c": 10.455}, "sites": [["Y", "8l", 0, 0.2917, 0.3239], ["Y", "8m", 0.1951, 0, 0.2469], ["Y", "8n", 0.1762, 0.2654, 0], ["Ga", "2a", 0, 0, 0], ["Ga", "2c", 0.5, 0.5, 0], ["Al", "4e", 0.357, 0, 0], ["Al", "4j", 0.5, 0, 0.3778]], "relaxed_in": "r²SCAN", "before_relaxation": {"source": "a calculated one from the Alexandria database", "space_group": "Immm", "cell": {"a": 9.677, "b": 9.859, "c": 10.394}, "sites": [["Y", "8l", 0, 0.2893, 0.3242], ["Y", "8m", 0.1955, 0, 0.2485], ["Y", "8n", 0.177, 0.2652, 0], ["Ga", "2a", 0, 0, 0], ["Ga", "2c", 0.5, 0.5, 0], ["Al", "4e", 0.3574, 0, 0], ["Al", "4j", 0.5, 0, 0.3765]]}}, "values": {"formation_energy_eV_per_atom": -0.364, "energy_above_hull_meV_per_atom": 43, "cohesive_energy_eV_per_atom": 4.22, "band_gap_eV": 0.0, "states_at_fermi_level_per_eV_per_atom": 0.52, "unenhanced_sommerfeld_coefficient_mJ_per_K2_per_mol_of_atoms": 1.24, "density_g_per_cm3": 4.39, "volume_Å3_per_atom": 27.65, "magnetic_order": "none", "dimensions_of_bonding": 3, "is_polar": false, "nearest_neighbours_Å": {"Al–Al": 2.56, "Y–Al": 2.94, "Y–Ga": 3.12}, "neighbours": {"Y1": "3 Al (1 at 2.94 and 2 at 3.08 Å), 1 Ga at 3.41 Å and 9 Y at 3.53 to 3.80 Å", "Y2": "2 Al at 3.02 and 3.25 Å, 2 Ga at 3.20 and 3.25 Å and 9 Y at 3.53 to 3.78 Å", "Y3": "2 Ga at 3.12 and 3.89 Å, 3 Al at 3.14 Å and 9 Y at 3.41 to 3.80 Å", "Ga1": "8 Y (4 at 3.12 and 4 at 3.20 Å)", "Ga2": "12 Y (4 at 3.25, 4 at 3.41 and 4 at 3.89 Å) [icosahedron]", "Al1 and Al2": "1 Al at 2.56 to 2.77 Å and 8 Y at 2.94 to 3.25 Å"}, "shortest_distances_of_other_pairs_Å": {"Ga–Al": 3.46}, "lowest_mixture_of_other_formulas": [{"formula": "Y12GaAl7", "space_group": "I4/mcm", "share_of_atoms": 0.635, "formation_energy_eV_per_atom": -0.438, "structure_is_by_analogy": true}, {"formula": "Y3Ga2", "space_group": "I4/mcm", "share_of_atoms": 0.198, "formation_energy_eV_per_atom": -0.653, "structure_is_from": "the Materials Project"}, {"formula": "Y", "share_of_atoms": 0.167}], "energy_above_that_mixture_meV_per_atom": 43}, "notes_on_the_results": {"notes": ["The relaxed crystal is itself among the listed phases, one from Alexandria.", "No lower state came from starting with parallel or opposed spins."]}, "run_times": {"relaxation_and_ground_state": ["The learned potential PET-MAD, first guess at the structure, which DFT may not use (18 atoms): 15 s on 4 vCPUs (AMD EPYC).", "r²SCAN single point, 2 runs (18 atoms): 19 s (4×4×4 k-mesh, light settings) and 39 s (3×3×3 k-mesh, spin-polarised) on 4 vCPUs (AMD EPYC).", "r²SCAN single point, 10 runs (18 atoms): from 10 s to 33 s (both of those: 4×4×4 k-mesh, spin-polarised, light settings) on 16 vCPUs (AMD EPYC), summing to 3.1 min.", "r²SCAN relaxation (18 atoms, 96 k-points, 6 steps): 20 s on 16 vCPUs (AMD EPYC).", "r²SCAN single point with band energies (18 atoms, 96 k-points, bands at 107 k-points): 25 s on 16 vCPUs (AMD EPYC).", "Together these used 67 vCPU-minutes."]}}